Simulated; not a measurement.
{"formula": "Sr2CeHfO6", "space_group": "P2_1/c", "property": "spin–orbit splittings at the band edges", "method": {"name": "r²SCAN with spin–orbit coupling", "program": "dft", "known_error": "In our tests on 11 semiconductors with no atom heavier than tellurium, r²SCAN's split-off energies were typically 5% under the measured ones (in Carrier and Wei, arXiv:cond-mat/0403409), while its gaps are usually too narrow, and its spin splittings have had only one test against measurement (Sakano et al., arXiv:1205.3005)."}, "notes": ["The bands, and so the gap, were made self-consistent with spin–orbit coupling, with no atom moved.", "The crystal has an inversion, which with time reversal keeps every level twofold, so no band's spins are split.", "Coordinates of k are in the reciprocal axes of the conventional cell.", "The remaining notes are on the crystal's structure and ground state.", "The gap in r²SCAN is typically 20 to 30% too narrow, by our tests."], "values": {"r²SCAN_gap_without_the_coupling_eV": 2.65, "r²SCAN_gap_with_the_coupling_eV": 2.57, "valence_top_at": "near k = (0.5, 0.44, 0)", "conduction_bottom_at": "zone-boundary point k = (0.5, 0, 0)", "valence_spin_splitting_meV": 0, "valence_spin_splitting_coefficient_α_eV_Å": 0, "conduction_spin_splitting_meV": 0, "conduction_spin_splitting_coefficient_α_eV_Å": 0}, "structure": {"cell": {"a": 5.889, "b": 5.995, "c": 10.226, "beta": 124.97}, "sites": [["Sr", "4e", 0.2603, 0.0412, 0.7497], ["Ce", "2a", 0, 0, 0], ["Hf", "2d", 0.5, 0, 0.5], ["O", "4e", 0.1681, 0.0312, 0.2597], ["O", "4e", 0.2642, 0.6993, 0.0476], ["O", "4e", 0.3536, 0.2163, 0.0503]], "relaxed_in": "r²SCAN", "starting_structure": "a calculated one from the Alexandria database"}, "ground_state": {"method": "r²SCAN", "program": "dft", "energy_above_hull_meV_per_atom": 27, "magnetic_order": "none"}, "notes_on_the_results": {"notes": ["Without the coupling, neither edge is a threefold level that lies clear of the other bands, so no split-off energy is given."]}, "run_times": {"this_property": ["r²SCAN+SOC single point with band energies (20 atoms, 36 k-points, with a search for the band edges over many further k-points): 34 s on 16 vCPUs (Intel Xeon)."]}}